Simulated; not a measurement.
{"material": "amorphous C₉₅H₅ at 3.084 g/cm³", "nominal_atomic_percent": {"C": 95.0, "H": 5.0}, "how_its_cells_were_made": "Learned potentials (NEPs) cooled 6 melts of about 105 atoms (starting temperature 4000 K) at 35 to 560 K/ps, at the stated density. Of several coolings of each, the amorphous one of lowest energy was annealed by the learned potential PET-MAD. The amorphous ones were 5 from NEP89. VASP, in r²SCAN+rVV10 without spin, then relaxed each glass's atoms at 0 K. Springs hindered gas molecules from forming while it was hot. The density is an input. So fast a quench leaves far more dangling bonds than a real film has, and the composition may really crystallise or unmix.", "remarks": ["Some of these results are doubtful; see the notes after them."], "cell": "Number 1 of 5. One cell's values scatter about the glass's.", "atoms_in_the_cell": {"C": 100, "H": 6}, "structure": {"method": "A learned potential's quench, last relaxed in r²SCAN+rVV10 by our DFT code.", "cubic_cell_side_angstrom": 8.662, "positions_angstrom": {"C": [[8.58, 6.5, 0.79], [3.99, 5.35, 8.15], [1.49, 1.17, 7.0], [6.35, 4.29, 6.31], [6.03, 2.13, 0.67], [0.88, 0.07, 7.91], [0.59, 0.97, 5.76], [2.61, 4.89, 7.5], [3.99, 1.5, 7.3], [3.77, 3.15, 3.03], [0.07, 1.07, 1.97], [7.8, 3.19, 4.07], [6.14, 0.4, 2.87], [5.74, 7.01, 4.44], [1.36, 6.25, 0.56], [0.19, 3.35, 3.07], [8.01, 5.87, 3.52], [2.26, 2.91, 1.29], [5.4, 1.05, 7.11], [6.75, 5.8, 8.0], [5.45, 3.43, 7.24], [0.34, 6.13, 7.13], [2.39, 6.06, 1.4], [4.45, 6.54, 4.44], [4.71, 6.09, 6.92], [7.05, 2.98, 1.42], [4.0, 5.7, 5.64], [8.09, 0.47, 8.23], [7.68, 1.91, 7.53], [4.59, 0.95, 4.68], [1.33, 2.59, 7.7], [7.95, 1.65, 6.03], [3.84, 0.42, 2.3], [2.5, 2.47, 2.65], [2.73, 3.38, 7.69], [2.95, 0.72, 6.63], [2.34, 7.09, 6.57], [4.78, 3.47, 2.2], [8.53, 3.3, 7.59], [4.67, 3.13, 0.8], [0.27, 4.92, 2.81], [3.28, 7.99, 7.26], [7.85, 5.91, 4.87], [1.53, 5.02, 5.1], [5.07, 4.23, 8.47], [4.68, 7.56, 7.01], [0.24, 8.13, 5.73], [8.38, 5.05, 1.3], [5.72, 8.35, 7.77], [0.4, 4.23, 0.12], [5.8, 4.12, 4.94], [7.88, 6.63, 8.06], [5.59, 1.01, 5.62], [4.53, 6.08, 2.0], [6.96, 0.7, 5.31], [4.79, 0.71, 3.28], [2.43, 6.14, 2.86], [1.46, 5.51, 3.57], [2.11, 3.6, 4.78], [8.07, 2.94, 5.42], [0.08, 5.25, 5.85], [4.5, 4.52, 4.93], [3.56, 3.64, 4.34], [7.94, 4.0, 6.36], [2.52, 0.86, 2.65], [1.75, 0.01, 0.45], [8.5, 0.89, 3.42], [6.56, 3.69, 3.87], [0.97, 2.97, 0.65], [6.37, 7.64, 3.33], [1.28, 5.33, 8.09], [3.71, 5.89, 0.89], [6.2, 3.76, 2.48], [3.18, 2.69, 5.42], [6.33, 0.68, 1.33], [6.99, 4.47, 1.35], [3.24, 3.04, 0.43], [2.23, 0.57, 4.1], [6.25, 4.96, 0.23], [7.24, 8.06, 7.53], [7.48, 7.01, 2.79], [8.02, 7.51, 1.64], [6.19, 2.15, 7.78], [7.43, 8.02, 6.02], [8.52, 2.56, 1.71], [7.24, 0.74, 3.85], [1.0, 7.49, 6.85], [7.78, 0.28, 1.09], [5.48, 8.35, 0.6], [6.75, 6.69, 5.52], [3.2, 1.15, 5.14], [3.07, 8.31, 0.11], [2.58, 5.69, 6.08], [1.44, 0.51, 1.68], [6.15, 5.76, 6.68], [1.42, 2.76, 3.72], [3.81, 6.37, 3.18], [3.85, 2.86, 6.78], [0.97, 1.31, 4.31], [4.08, 8.56, 1.0]], "H": [[5.8, 7.37, 0.93], [4.85, 7.87, 5.99], [5.58, 6.01, 2.02], [2.18, 8.16, 4.26], [0.48, 7.68, 4.77], [3.79, 1.5, 8.35]]}}, "density": {"method": "It's an input.", "g_per_cm3": 3.08}, "pressure": {"method": "The static pressure at that density, in r²SCAN+rVV10 by our DFT code.", "known_error": "It was within 1.5 GPa of VASP's in 19 films. It depends on the quench, and isn't a prediction of a deposited film's stress.", "caution": "Some of these results are doubtful; see the notes after them.", "gpa": 13.3, "notes_on_the_results": {"caution": ["At this density the quenched network is strongly compressed, so the values below aren't those of a film that is free of stress."]}}, "thermal_conductivity": {"method": "Calculated by the harmonic theory of Allen and Feldman, in r²SCAN+rVV10 without spin, by our plane-wave PAW DFT code. That relaxed the cell's atoms again at its volume, to 0.003 eV/Å, and found its force constants by perturbation theory, at 500 eV and the k-point (¼, ¼, ¼). They were interpolated to 4×4×4 wavevectors. The long-ranged forces of the Born charges are left out in this cell, where the filled and empty levels at that k-point, which may be a defect's, lie within 0.5 eV, and the levels there are smeared by 0.05 eV. A mode's diffusivity sums its couplings to the others by the heat flux, and we gave that sum's delta function a Gaussian's standard deviation of 3 meV, which is four spacings of the lower half of the modes. The modes have Bose–Einstein statistics, and the structure is frozen at every temperature. Anharmonicity, the long free paths of sound waves, any electrons' heat and a film's interfaces are left out.", "known_error": "It failed its check, and can read far too low. For 17 films of silicon nitride, silicon and carbon at room temperature, it gave a median 0.7 of the measured value, and 0.4 to 1.0 for eight in ten. It told them apart no better than one constant does. Hydrogenated silicon came out at a third of the measured value, and a bulk diamond-like carbon at under a tenth. Three carbon films read 0.8 to 1.5 at room temperature, and 0.4 to 0.9 at 100 K.", "cautions": ["Some of these results are doubtful; see the notes after them."], "at_300_k_w_per_m_k": 2.44, "along_x_y_and_z_at_300_k_w_per_m_k": [2.87, 1.59, 2.85], "by_temperature_w_per_m_k": {"100 K": 0.497, "150 K": 0.993, "200 K": 1.51, "250 K": 2.01, "300 K": 2.44, "400 K": 3.1, "500 K": 3.55, "600 K": 3.85}, "notes_on_the_results": {"cautions": ["In this cell, halving or doubling the Gaussian changes the value at 300 K by 18%.", "In this cell, halving or doubling the Gaussian changes the value at 100 K by 52%."]}}, "notes_on_the_results": {"remarks": ["1 of the 6 melts ended with crystallites or stacked layers, and is left out."]}, "run_times": ["r²SCAN+rVV10 relaxation, perturbation theory and Allen–Feldman sums in our DFT code (106 atoms): 262 s on 16 vCPUs (Intel Xeon)."]}